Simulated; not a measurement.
{"formula": "Ce5YN6", "space_group": "C2/m", "property": "electric field gradients and quadrupole couplings", "method": {"name": "r²SCAN", "program": "dft", "known_error": "In our tests on 74 crystals, none a known magnet or with a U, 83 quadrupole couplings lay typically 10% from the measured ones, but small ones can be far off, and in four salts with nearly degenerate d orbitals Fe's Mössbauer splittings were mostly 1.6 to 3 times too large."}, "notes": ["The gradients are for atoms at rest. Vzz is the tensor's principal value of largest size. A coupling is the size of eQVzz/h, for the isotope's tabulated quadrupole moment Q (Stone, IAEA, INDC(NDS)-0833, 2021). A site's number counts its element's sites in the structure's order.", "Spin–orbit coupling is left out, which can move the gradients at and beside Ce. In our tests it moved some heavy elements' by next to nothing, and Bi's in Bi₂Se₃ by over half.", "The gradients are those of the magnetic state, whose order, uneven filling of the orbitals or slight distortion can give a site a gradient or an asymmetry that the structure's symmetry forbids. Where it makes a site's atoms differ, the largest is given. An NQR line leaves out the hyperfine field of that order, which would split it.", "The remaining notes are on the crystal's structure and ground state.", "r²SCAN leaves the 4f electron of trivalent Ce at the Fermi level, which can make an insulator a metal. A partly filled 4f shell has several states in r²SCAN, and a calculation can end in one that is up to 0.1 eV per atom above the lowest.", "r²SCAN can give a metal moments that are too large, or that the real one lacks, and can choose the wrong order."], "caution": "Some of these results are doubtful; see the notes after them.", "structure": {"cell": {"a": 6.184, "b": 10.709, "c": 6.18, "beta": 109.48}, "sites": [["Ce", "2a", 0, 0, 0], ["Ce", "4g", 0, 0.3339, 0], ["Ce", "4h", 0, 0.1667, 0.5], ["Y", "2d", 0, 0.5, 0.5], ["N", "4i", 0.2542, 0, 0.749], ["N", "8j", 0.2469, 0.3353, 0.7469]], "relaxed_in": "r²SCAN", "starting_structure": "a calculated one from the Alexandria database"}, "values": {"sites": {"Ce1": {"Vzz_1e21_V_per_m2": null}, "Ce2": {"Vzz_1e21_V_per_m2": null}, "Ce3": {"Vzz_1e21_V_per_m2": null}, "Y": {"Vzz_1e21_V_per_m2": 0.28, "asymmetry": 0.09}, "N1": {"Vzz_1e21_V_per_m2": 0.7, "asymmetry": 0.02, "Vzz_axis": "along its bonds to Ce and Y", "isotope": "14N", "quadrupole_coupling_size_MHz": 0.346, "highest_NQR_line_MHz": 0.262}, "N2": {"Vzz_1e21_V_per_m2": 0.7, "asymmetry": 0.03, "Vzz_axis": "along its bonds to Ce and Y", "isotope": "14N", "quadrupole_coupling_size_MHz": 0.345, "highest_NQR_line_MHz": 0.262}}}, "ground_state": {"method": "r²SCAN", "program": "dft", "energy_above_hull_meV_per_atom": 12, "magnetic_order": "ferromagnetic", "kind_of_order_is_decided_in_this_method": false}, "notes_on_the_results": {"notes": ["In 10²¹ V/m², Vzz comes out as +3.26 (asymmetry 0.71) at Ce1, −1.78 (asymmetry 0.26) at Ce2 and +1.25 (asymmetry 0.37) at Ce3. That isn't given as a value, since the f shell may be partly filled, and this calculation can't be relied on for which of its orbitals are filled.", "By Löwdin's projections, N1's p orbital along the axis of Vzz holds 1.37 electrons, and the two across it 1.37 each on average; N2's p orbital along the axis of Vzz holds 1.37 electrons, and the two across it 1.37 each on average. These counts move charge from anions to cations, so they compare only between sites with like neighbours, and to about 0.03 electron. In our tests an imbalance of under 0.2 electron followed the gradient poorly.", "At Y, a coarser mesh of k-points may change the gradient by up to a quarter, or by 0.04 × 10²¹ V/m² where it is small.", "The remaining notes are on the crystal's structure and ground state.", "The magnetic order is undecided, since the lowest states are too close to rank with confidence."]}, "run_times": {"this_property": ["r²SCAN single point with electric field gradients, 2 runs (12 atoms, spin-polarised): 3.5 min (8×8×8 k-mesh) and 6.8 min (972 k-points) on 16 vCPUs (Intel Xeon).", "r²SCAN single point (12 atoms, 8×8×8 k-mesh, spin-polarised): 68 s on 16 vCPUs (AMD EPYC).", "Together these used 3.1 vCPU-hours."]}}